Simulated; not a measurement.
{"formula": "YZrPt6", "space_group": "P4/mmm", "property": "optical response and colour of a metal", "method": {"name": "r²SCAN", "program": "dft", "known_error": "In our tests on 21 metals, its reflectance near 633 nm missed the measured one by 4 percentage points in the median, but by 19 to 28 in copper, TiN and AuAl₂, and in an earlier test by 38 in VN."}, "notes": ["The spectrum is that of independent particles, without local fields or spin–orbit coupling. The free electrons' damping isn't calculated, but taken as 0.1 eV. The transitions between bands are smeared by 0.1 eV, and their lifetimes, which would smooth peaks and dips, are left out.", "A reflectance is a flat surface's at normal incidence, and the colour is that of its mirror reflection in daylight. They and ε are means over polarisations. The film is free-standing and has that mean ε, and the sunlight is AM1.5G. The sphere is far smaller than the wavelength, and a value for a range is a mean over photon energy.", "The lowest plasmon is taken as the first energy at which ε₁ rises through zero with an ε₂ under 2, or under 5 if that zero is sharp. The strongest peak of energy loss can lie far higher. Over 8 eV ε₁ often grazes zero, so the plasmon can be many eV wide, and another zero could have counted. Its energy hasn't been tested against measurement."], "values": {"unscreened_plasma_energy_of_free_electrons_eV": 3.97, "polarisation_of_plasmon_and_onset": "none, as they are those of the mean ε", "lowest_plasmon_eV": 12.97, "interband_onset_eV": null, "reflectance_percent": {"450 nm": 64, "550 nm": 58, "633 nm": 58, "650 nm": 58}, "permittivity_at_633_nm": {"ε1": 23, "ε2": 35}, "interband_ε2": {"0.5 eV": 10, "0.75 eV": 11, "1 eV": 8.5, "1.25 eV": 17, "1.5 eV": 16, "2 eV": 37, "3 eV": 26, "5 eV": 12}, "colour_CIELAB": {"L*": 81, "a*": 2, "b*": -4, "C*": 4}, "sunlight_absorbed_by_an_opaque_piece_percent": 45, "daylight_through_a_10_nm_film_percent": 11, "width_of_hyperbolic_range_eV": 0.0, "absorption_of_a_small_sphere_in_water_um2_per_um3": {"400 to 700 nm": 6.9, "700 to 1350 nm": 2.3}, "mean_interband_ε2_from_800_to_2500_nm": 13}, "structure": {"cell": {"a": 4.057, "c": 8.121}, "sites": [["Y", "1a", 0, 0, 0], ["Zr", "1b", 0, 0, 0.5], ["Pt", "1c", 0.5, 0.5, 0], ["Pt", "1d", 0.5, 0.5, 0.5], ["Pt", "4i", 0, 0.5, 0.2586]], "relaxed_in": "r²SCAN", "starting_structure": "a calculated one from the Alexandria database"}, "ground_state": {"method": "r²SCAN", "program": "dft", "energy_above_hull_meV_per_atom": 0, "magnetic_order": "none"}, "notes_on_the_results": {"notes": ["The free electrons' plasma energy is 3.97 eV (4.0 across c and 3.9 along c). The mean ε₁ first rises through zero at 0.73 eV, but with an ε₂ of 15 that is too damped to count as a plasmon. The lowest zero that is sharp, or has little loss, is the plasmon at 12.97 eV.", "Up to 8 eV, the mean ε₂ of the transitions between bands has local peaks of 39 at 2.6 eV and 17 at 4.3 eV. It is already over 1 at 0.3 eV, the lowest energy that is looked at, so no onset is given. A clear window, in which it stays under 1 just above the plasmon, is looked for only where the plasmon lies under 5 eV.", "Between 0.5 and 5 eV, a small sphere of it in water absorbs with its most prominent peak at 3.84 eV, where its cross-section for each volume is 31 μm² per μm³ and ε is −2.2 + 13i for the polarisation that absorbs most. By 5 eV that cross-section has risen further, to 43. The sphere's plasmon needs ε₁ near −3.5 and a small ε₂.", "From 3.84 eV to 4.04 eV, ε₁ is negative for one polarisation and positive for another, and that is the widest of several such stretches. But to count as hyperbolic it has to be larger in size than ε₂ in both, and no such range is 0.05 eV wide. Within that stretch it comes nearest at 3.92 eV, where ε is −1.3 + 13i across c and 0.82 + 14i along c."]}, "run_times": {"this_property": ["r²SCAN single point with independent-particle optics (8 atoms, 432 k-points, 81 empty bands, k·p interpolation between the k-points): 38 min on 4 vCPUs (AMD EPYC)."]}}